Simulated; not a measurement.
{"formula": "As", "space_group": "Cmce", "property": "electric field gradients and quadrupole couplings", "method": {"name": "r²SCAN+rVV10", "program": "dft", "known_error": "In our tests on 74 crystals, 83 quadrupole couplings of various elements lay typically 10% from the measured ones, and within 25% four times in five, though small ones can be far off."}, "notes": ["The gradients are for atoms at rest. Vzz is the tensor's principal value of largest size. A coupling is the size of eQVzz/h, for the isotope's tabulated quadrupole moment Q (Stone, IAEA, INDC(NDS)-0833, 2021)."], "caution": "The crystal's structure or ground state is in some doubt; see the notes after the results.", "values": {"sites": {"As": {"Vzz_1e21_V_per_m2": -12.9, "asymmetry": 0.03, "Vzz_axis": "at 53° to its shortest bond (to As)", "isotope": "75As", "quadrupole_coupling_size_MHz": 96.8, "highest_NQR_line_MHz": 48.4}}}, "measured": ["Measured on As (R-3m): NQR frequency 22.72 MHz (for As, for ⁷⁵As, at room temperature, by pulsed nuclear quadrupole resonance, on a powder).", "Measured on As (R-3m): quadrupole coupling 45.444 MHz (for As, for ⁷⁵As, at 298 K, by nuclear quadrupole resonance, on a polycrystal)."], "structure": {"cell": {"a": 3.653, "b": 11.129, "c": 4.632}, "sites": [["As", "8f", 0, 0.1073, 0.0699]], "relaxed_in": "r²SCAN+rVV10", "starting_structure": "a measured one from the Crystallography Open Database"}, "ground_state": {"method": "r²SCAN+rVV10", "program": "dft", "energy_above_hull_meV_per_atom": 0, "magnetic_order": "none"}, "notes_on_the_results": {"notes": ["Among the atoms of As, Vzz lies along 2 different directions.", "By Löwdin's projections, As's p orbital along the axis of Vzz holds 1.24 electrons, and the two across it 0.98 each on average. These counts move charge from anions to cations, so they compare only between sites with like neighbours, and to about 0.03 electron. In our tests such counts followed large changes of a gradient, but not always those of about 10%.", "The remaining notes are on the crystal's structure and ground state.", "The ground state's bands, in r²SCAN+rVV10, touch or overlap only slightly, and that functional can close a real gap."]}, "run_times": {"this_property": ["r²SCAN+rVV10 single point with electric field gradients, 2 runs (4 atoms): 9 s (4,320 k-points) and 19 s (10,890 k-points) on 16 vCPUs.", "r²SCAN+rVV10 single point (4 atoms, 2,160 k-points): 8 s on 16 vCPUs (AMD EPYC).", "Together these used 9.6 vCPU-minutes."]}}